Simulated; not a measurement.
{"formula": "Hf2Ga3", "space_group": "Fdd2", "property": "dilute substitutional solute", "of": {"solute": "In"}, "method": {"name": "r²SCAN supercell, relaxed in a fixed cell and corrected for its strain", "program": "dft", "known_error": "In pure non-magnetic metals, plain r²SCAN missed 22 measured heats of solution by 0.13 eV on average and up to 0.5, 32 changes of volume by 0.6 Å³ and up to 3.8, with transition metals' the worst, and 18 bindings with a vacancy by 0.07 eV and up to 0.2, and all three heats at saturation were 0.3 to 0.7 eV too high; no compound was checked."}, "notes": ["One atom of In took the place of one of Ga or Hf in a supercell of 60 atoms that repeats every 9.4 Å, and the atoms were relaxed in the fixed cell. Each of three unlike sites was calculated.", "An element's sites are numbered in the order in which the structure lists them.", "The values leave out spin–orbit coupling."], "structure": {"cell": {"a": 9.363, "b": 13.62, "c": 5.449}, "sites": [["Hf", "16b", 0.0689, 0.1977, 0], ["Ga", "8a", 0, 0, 0.1327], ["Ga", "16b", 0.0699, 0.1155, 0.5102]], "relaxed_in": "r²SCAN", "starting_structure": "a measured one from the Crystallography Open Database"}, "values": {"replaces": "Ga", "site": ["Ga", "8a", 0, 0, 0.1327], "heat_of_solution_from_its_element_eV": 0.49, "chemical_potential_of_the_replaced_atom_for_that_heat_from_its_element_eV": -0.39, "heat_of_solution_at_saturation_eV": 0.51, "change_of_volume_Å3_per_solute_atom": 7.2}, "ground_state": {"method": "r²SCAN", "program": "dft", "energy_above_hull_meV_per_atom": 0, "magnetic_order": "none"}, "notes_on_the_results": {"notes": ["Its heat of solution on Ga1 is 0.49 eV, counted from tetragonal In (space group I4/mmm). That is for the growth of the host that favours the solute most, with a chemical potential, counted from the element at 0 K, of −0.39 eV for Ga, in equilibrium with solid HfGa (structure by analogy). The heat would be 0.59 eV on Ga2 and 1.47 eV on Hf, in the growth that favours each. So those differences needn't be site preferences. The In prefers the site of Ga1 to that of Hf by 1.25 eV where the host is grown poorest in Ga, and the site of Ga1 to that of Hf by 0.79 eV where it is poorest in Hf. At saturation the heat on Ga1 is 0.51 eV, with chemical potentials, counted from the elements at 0 K, of −0.02 eV for In and −0.39 eV for Ga, in equilibrium with solid HfGa (structure by analogy) and solid Hf₂In₅ from the Materials Project. That heat depends on how stable solid HfGa really is, for which only a predicted structure was used. The higher the heat at saturation, the less dissolves.", "With the In on Ga1, relaxing moves the nearest atoms: 4 Ga by 0.10 Å outwards; 4 Hf by 0.07 Å outwards. The In ends 0.09 Å off the site, and as nearest neighbours has 4 Ga at 2.66 to 2.71 Å and 6 Hf at 2.91 to 3.15 Å. By the cell's stress and the host's bulk modulus, each atom of In would swell the crystal by 7.2 Å³, or 41% of a mean atom's volume. For the fixed cell's strain, 0.01 eV has been taken off its energy there. This state has no moments, and no run started with one on the solute.", "On Ga2 the In would change the volume by +7.7 Å³, and has 4 Ga at 2.69 to 2.77 Å and 6 Hf at 2.87 to 3.06 Å. On Hf it would change the volume by +4.4 Å³, and has 9 Ga at 2.85 to 3.24 Å and 4 Hf at 3.26 to 3.42 Å.", "No site between the atoms was calculated. Each cell was relaxed again after the In had been pushed 0.3 Å off its place, so that no symmetry could hold it. That gained no more than 0.02 eV. A lower form may still have been missed. Zero-point motion and the entropy of vibrations are left out."]}, "run_times": {"this_property": ["Choice of a supercell: 3 s on 16 vCPUs (AMD EPYC).", "r²SCAN single point, 6 runs: from 14 s (10 atoms, 864 k-points) to 6.7 min (60 atoms, 144 k-points) on 16 vCPUs (AMD EPYC), summing to 18 min.", "r²SCAN relaxation in a fixed cell, 9 runs (60 atoms, 3×3×3 k-mesh): from 83 s to 2.9 min (both of those: 5 steps) on 16 vCPUs (AMD EPYC), summing to 19 min.", "Together these used 9.7 vCPU-hours.", "Its runs, timed or not, include those on the perfect crystal, but not any shared ones behind its elements' energies and its competing phases."]}}